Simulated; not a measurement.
{"formula": "Ca8Au2N3", "space_group": "C2/m", "property": "optical response and colour of a metal", "method": {"name": "r²SCAN", "program": "dft", "known_error": "In our tests on 21 metals, its reflectance near 633 nm missed the measured one by 4 percentage points in the median, but by 19 to 28 in copper, TiN and AuAl₂, and in an earlier test by 38 in VN."}, "notes": ["The spectrum is that of independent particles, without local fields or spin–orbit coupling. The free electrons' damping isn't calculated, but taken as 0.1 eV. The transitions between bands are smeared by 0.1 eV, and their lifetimes, which would smooth peaks and dips, are left out.", "A reflectance is a flat surface's at normal incidence, and the colour is that of its mirror reflection in daylight. They and ε are means over polarisations. The film is free-standing and has that mean ε, and the sunlight is AM1.5G. The sphere is far smaller than the wavelength, and a value for a range is a mean over photon energy. The dip is the lowest clear local minimum from 390 to 750 nm, and its place is only rough.", "The lowest plasmon is taken as the first energy at which ε₁ rises through zero with an ε₂ under 2, or under 5 if that zero is sharp. The strongest peak of energy loss can lie far higher."], "values": {"unscreened_plasma_energy_of_free_electrons_eV": 2.22, "least_unscreened_plasma_energy_over_polarisations_eV": 0.98, "polarisation_of_plasmon_and_onset": "in the direction in which the crystal conducts best", "lowest_plasmon_eV": 1.76, "interband_onset_eV": null, "width_of_clear_window_above_plasmon_eV": 0.0, "reflectance_percent": {"450 nm": 28, "550 nm": 18, "633 nm": 15, "650 nm": 13}, "permittivity_at_633_nm": {"ε1": 3.1, "ε2": 2.7}, "dip_in_reflectance": {"wavelength_nm": 670, "reflectance_percent": 12}, "interband_ε2": {"0.5 eV": 30, "0.75 eV": 28, "1 eV": 14, "1.25 eV": 5.9, "1.5 eV": 3.2, "2 eV": 2.8, "3 eV": 6.9, "5 eV": 3.3}, "colour_CIELAB": {"L*": 50, "a*": 1, "b*": -15, "C*": 15}, "sunlight_absorbed_by_an_opaque_piece_percent": 62, "daylight_through_a_10_nm_film_percent": 69, "width_of_hyperbolic_range_eV": 0.0, "absorption_of_a_small_sphere_in_water_um2_per_um3": {"400 to 700 nm": 15, "700 to 1350 nm": 21}, "mean_interband_ε2_from_800_to_2500_nm": 16}, "structure": {"cell": {"a": 14.11, "b": 7.36, "c": 6.375, "beta": 108.86}, "sites": [["Ca", "4i", 0.0964, 0, 0.3976], ["Ca", "4i", 0.3952, 0, 0.542], ["Ca", "8j", 0.0979, 0.226, 0.8895], ["Au", "4i", 0.2672, 0, 0.8309], ["N", "2a", 0, 0, 0], ["N", "4h", 0, 0.2527, 0.5]], "relaxed_in": "r²SCAN", "starting_structure": "a calculated one from the Alexandria database"}, "ground_state": {"method": "r²SCAN", "program": "dft", "energy_above_hull_meV_per_atom": 61, "magnetic_order": "none"}, "notes_on_the_results": {"notes": ["The free electrons' plasma energy is 2.22 eV (2.7 along b, 2.6 at 3° from c and 1.0 nearly perpendicular to the bc plane). The plasmon is given for light polarised in the direction in which the crystal conducts best. With the transitions between bands, the lowest plasmon lies at 1.76 eV, where that polarisation's ε₁ rises through zero and ε₂, with the free electrons' part, is 2.0. With such a loss a zero counts only if its width is under a fifth of its energy, and this one's width is 0.28 eV, which depends on the assumed damping.", "Up to 8 eV, the mean ε₂ of the transitions between bands has local peaks of 31 at 0.6 eV, 6.9 at 3.0 eV and 5.0 at 5.5 eV. For light polarised in the direction in which the crystal conducts best, the ε₂ of the transitions between bands is already over 1 at 0.3 eV, the lowest energy that is looked at, so no onset is given. It is over 1 at the plasmon, so no clear window, in which it would stay under 1, opens there.", "At 633 nm, depending on the polarisation, the reflectance runs from 13 to 17%, a contrast of 4 points.", "Between 0.5 and 5 eV, a small sphere of it in water absorbs with its most prominent peak at 1.47 eV, where its cross-section for each volume is 36 μm² per μm³ and ε is −2.8 + 3.3i for the polarisation that absorbs most. By 5 eV that cross-section has risen further, to 47. The sphere's plasmon needs ε₁ near −3.5 and a small ε₂.", "From 5.57 eV to 6.97 eV, ε₁ is negative for one polarisation and positive for another, and that is the widest of several such stretches. But to count as hyperbolic it has to be larger in size than ε₂ in both, and no such range is 0.05 eV wide. Within that stretch it comes nearest at 5.76 eV, where ε is −1.1 + 4.7i nearly perpendicular to the bc plane and 1.5 + 3.2i along b."]}, "run_times": {"this_property": ["r²SCAN single point with independent-particle optics (13 atoms, 192 k-points, 96-point k-mesh for the optics, 195 bands, k·p interpolation between the k-points): 40 s on 16 vCPUs (AMD EPYC)."]}}